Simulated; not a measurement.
{"film": "amorphous In–Ga–Zn oxide (In:Ga:Zn = 3:2:1)", "defect": "one added H", "method": "Plane-wave PAW DFT in VASP 6.6.1, with the potentials In_d, Ga_d_GW, Zn, O and H, at 450 eV, in a periodic amorphous cell of about 72 metal atoms, made self-consistent at the one k-point (¼, ¼, ¼). Each run begins with a rough one in PBEsol, which in a charged cell gives a BRMIX warning, as it starts from neutral atoms. Every run is a single point at a structure that r²SCAN relaxed in our DFT code, in a cell that a learned potential had quenched. A defect's structure is a minimum from a search about one site. It needn't be the lowest there, nor its charge the stable one. The cell has one defect for about 100 O, and a uniform background cancels any charge. Its O are matched to the perfect film's by the least movement, which also names any vacant site, and a distance from the defect is from the nearest of that site and its H. The O K edge is the absorption of X-rays by one O's 1s electron, in the dipole approximation, as the mean of three polarisations. The cell is made self-consistent, without spin, with a whole 1s electron or half of one taken from that O and from the cell, in the meta-GGA r²SCAN or LAK. With that density held, the empty levels are found at four special k-points. A line's energy is its level, plus the cost in total energy of the whole hole in the same functional, plus one constant for each method, which puts crystalline ZnO's highest peak at 537.6 eV, the median of seven published spectra, which span 1.1 eV. Lines are Gaussians, 1 eV wide at half height, and there are no vibrations or excitations of a second electron. Everything is for 528 to 548 eV. The edge is where the cross-section first reaches 0.25 Mb, the mean energy is weighted by it, and a peak is a maximum that stands out by 3% of the highest. An initial-state shift is the depth of r²SCAN's 1s level with no hole, less the mean in the perfect cell. For that, the levels of the half of the atoms that lie furthest from the defect are aligned with the perfect cell's. The O is the hydroxyl's, or at a vacancy the one within 4 Å whose level the vacancy changes most, up or down. It's compared with the O at the same site of the perfect film. A film's spectrum would be the mean over all its O. The initial-state shifts aren't corrected for the charged defect's periodic images or background. In, Ga and Zn count as bonded to O within 2.65, 2.35 and 2.5 Å, and to H within 2.45, 2.2 and 2.25, and H to O within 1.3.", "film's_making": "The film is modelled by 8 cubic, periodic and stoichiometric cells of 174 atoms, with no surface and no hydrogen of their own. A learned potential cooled each from a melt, at 10 K/ps from 1,900 to 700 K, at no pressure. r²SCAN relaxed the cells to zero pressure, though a cube keeps a shear stress of about 1 GPa, and aged them: it put a vacancy (neutral, and +2) or a proton at each O, or a hydride beside each metal atom, relaxed, undid that and relaxed again, and kept any form that was over 0.04 eV lower with no O–O or metal–metal bond. A wider search can still find lower ones. A sputtered or ALD film isn't made so, and its structure may differ.", "known_errors": "At three sites in r²SCAN with a whole hole, a 3×3×3 mesh in place of the four k-points changed the cross-section by 1% on average, and moved the edge and peaks by at most 0.1 eV, though a faint peak can come or go. No larger cell was tried, and no second code has repeated a spectrum.", "lab_check": "Six measured peaks of crystalline β-Ga₂O₃, In₂O₃ and Mg(OH)₂ were compared with our nearest ones. On the scale that we had fixed beforehand, from the highest peaks of ZnO and MgO, r²SCAN's with a whole hole were 1.0 eV off on average, or 30% of the peaks' spacing, which misses our bar of 15%. That matched different peaks of MgO, so after seeing the spectra we set the scale here on ZnO alone. On it the miss is 0.5 eV (15%) with a whole hole in either functional, which is no fresh test. Half a hole does as well on the oxides, but gives no separate first peak in the hydroxide. The heights weren't checked, and we found no measured spectrum of a film like these or of a defect.", "series": "O K edges: added H atoms in amorphous In–Ga–Zn oxide (In:Ga:Zn = 3:2:1)", "cell": {"name": "cell 8, site 129", "atoms_with_no_defect": "In36 Ga24 Zn12 O102", "side_Å": 13.08, "film's_density_g/cm³": 6.15}, "charge": "+1", "hydrogen_is": "a hydroxyl", "atoms_within_4_Å_of_the_defect_or_described_below,_by_their_numbers_in_this_cell,_xyz_in_Å": "H 174: 0.00 0.00 0.00; O 109: 0.02 1.00 -0.02; O 106: 0.18 -1.64 -0.27; Ga 39: 1.85 1.20 0.44; Ga 55: -1.00 -1.43 -1.68; Zn 63: -1.77 1.52 -0.77; O 129: -1.55 -0.63 2.02; O 99: 1.71 0.21 2.01; O 121: -2.42 -0.41 -1.16; In 5: -0.09 0.91 2.85; In 26: -0.67 -2.54 1.48; O 117: 2.82 0.74 -1.03; O 108: -0.04 -0.67 -3.10; Zn 60: -3.17 -0.56 0.86; Zn 62: 1.84 -2.76 -0.54; In 17: 1.95 -0.18 -2.86; O 75: 1.71 2.79 1.39; O 92: -3.29 1.54 0.53; O 143: -0.91 2.78 2.37; O 165: 0.96 -2.29 2.87; Ga 45: 2.63 -1.40 2.42; O 167: -1.81 2.16 -2.60; O 141: 3.16 -2.07 0.75; O 107: 2.90 -1.84 -2.00; O 122: -2.21 -3.29 0.22; O 96: -1.39 3.70 -0.50", "O": "atom 109", "is": "a hydroxyl's O", "neighbours_(and_how_many_O_each_metal_has)": "Ga at 1.90 Å (4 O), Zn at 2.00 Å (5 O); H at 1.000 Å", "from_the_defect_Å": 1.0, "in_the_perfect_film": "Ga at 1.85 Å (4 O), Zn at 1.92 Å (5 O), In at 2.39 Å (5 O), In at 2.43 Å (6 O)", "moved_from_there_Å": 0.54, "initial-state_shift_in_r²SCAN_eV": 0.78, "of_which_the_change_from_the_perfect_film_eV": 0.97, "absorption_in_the_perfect_film": {"cross-section_in_Mb_at_every_0.5_eV_from_528_eV": {"r²SCAN, whole hole": "0.00 0.00 0.00 0.00 0.00 0.01 0.04 0.13 0.33 0.58 0.76 0.82 0.81 0.75 0.65 0.71 0.84 0.84 0.80 0.81 0.83 0.78 0.68 0.59 0.55 0.52 0.49 0.45 0.43 0.41 0.39 0.38 0.38 0.37 0.36 0.37 0.34 0.30 0.31 0.33 0.32", "r²SCAN, half a hole": "0.00 0.00 0.00 0.00 0.01 0.04 0.10 0.20 0.36 0.56 0.71 0.78 0.83 0.77 0.62 0.68 0.81 0.88 0.96 1.07 1.10 0.99 0.84 0.75 0.70 0.66 0.62 0.61 0.57 0.52 0.49 0.48 0.45 0.44 0.44 0.42 0.38 0.37 0.38 0.37 0.37", "LAK, whole hole": "0.00 0.00 0.00 0.00 0.00 0.01 0.05 0.15 0.36 0.60 0.76 0.82 0.80 0.74 0.69 0.75 0.79 0.75 0.72 0.74 0.77 0.75 0.66 0.58 0.54 0.52 0.48 0.44 0.42 0.41 0.39 0.38 0.38 0.36 0.35 0.36 0.33 0.30 0.31 0.33 0.32"}, "peaks_in_eV_(and_Mb)": {"r²SCAN, whole hole": "533.6 (0.83), 536.2 (0.86), 537.9 (0.83)", "r²SCAN, half a hole": "534.1 (0.84), 537.8 (1.10)", "LAK, whole hole": "533.5 (0.82), 535.9 (0.79), 538.1 (0.77)"}, "edge_eV": {"r²SCAN, whole hole": 531.84, "r²SCAN, half a hole": 531.66, "LAK, whole hole": 531.77}, "mean_energy_eV": {"r²SCAN, whole hole": 538.56, "r²SCAN, half a hole": 538.83, "LAK, whole hole": 538.53}}, "absorption_with_the_defect": {"cross-section_in_Mb_at_every_0.5_eV_from_528_eV": {"r²SCAN, whole hole": "0.00 0.00 0.00 0.00 0.00 0.00 0.00 0.00 0.01 0.03 0.08 0.20 0.34 0.43 0.46 0.53 0.63 0.80 1.11 1.38 1.42 1.60 1.83 1.58 1.02 0.67 0.52 0.46 0.41 0.35 0.32 0.34 0.37 0.36 0.35 0.35 0.38 0.40 0.38 0.35 0.34", "r²SCAN, half a hole": "0.00 0.00 0.00 0.00 0.00 0.00 0.00 0.01 0.02 0.06 0.13 0.23 0.31 0.33 0.32 0.37 0.43 0.53 0.75 0.91 0.99 1.22 1.50 1.66 1.69 1.45 1.25 1.07 0.76 0.55 0.50 0.51 0.49 0.45 0.43 0.43 0.49 0.50 0.47 0.44 0.44", "LAK, whole hole": "0.00 0.00 0.00 0.00 0.00 0.00 0.00 0.00 0.01 0.02 0.07 0.18 0.33 0.42 0.45 0.51 0.63 0.82 1.12 1.33 1.35 1.52 1.77 1.59 1.07 0.69 0.51 0.45 0.41 0.36 0.32 0.32 0.37 0.37 0.35 0.34 0.35 0.38 0.38 0.35 0.34"}, "peaks_in_eV_(and_Mb)": {"r²SCAN, whole hole": "539.0 (1.83)", "r²SCAN, half a hole": "539.8 (1.71), 546.3 (0.50)", "LAK, whole hole": "539.1 (1.78)"}, "edge_eV": {"r²SCAN, whole hole": 533.67, "r²SCAN, half a hole": 533.63, "LAK, whole hole": 533.74}, "mean_energy_eV": {"r²SCAN, whole hole": 539.63, "r²SCAN, half a hole": 540.4, "LAK, whole hole": 539.64}}, "change_from_the_perfect_film_eV": {"edge": {"r²SCAN, whole hole": 1.83, "r²SCAN, half a hole": 1.97, "LAK, whole hole": 1.96}, "mean energy": {"r²SCAN, whole hole": 1.07, "r²SCAN, half a hole": 1.58, "LAK, whole hole": 1.11}}, "run_times": ["r²SCAN ground state, with core levels and field gradients, in VASP, 2 runs (174 to 175 atoms): 521 to 703 s each on 16 vCPUs (Intel Xeon).", "r²SCAN single point with a core hole, and its absorption at that density, in VASP, 2 runs (174 to 175 atoms): 2,892 to 3,043 s each on 16 vCPUs (AMD EPYC).", "r²SCAN single point with half a core hole, and its absorption at that density, in VASP, 2 runs (174 to 175 atoms): 1,532 to 3,460 s each on 16 vCPUs (AMD EPYC, Intel Xeon).", "LAK single point with a core hole, and its absorption at that density, in VASP, 2 runs (174 to 175 atoms): 3,517 to 3,665 s each on 16 vCPUs (AMD EPYC).", "LAK ground state, with core levels and field gradients, in VASP, 2 runs (174 to 175 atoms): 696 to 873 s each on 16 vCPUs (Intel Xeon)."]}